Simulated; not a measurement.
{"formula": "Sr2Pt4ZnGa3", "space_group": "P-4m2", "property": "electric field gradients and quadrupole couplings", "method": {"name": "r²SCAN", "program": "dft", "known_error": "These runs use's own PAW data, which differ from the ground state's."}, "notes": ["The gradients are for atoms at rest. Vzz is the tensor's principal value of largest size. A coupling is the size of eQVzz/h, for the isotope's tabulated quadrupole moment Q (Stone, IAEA, INDC(NDS)-0833, 2021). A site's number counts its element's sites in the structure's order.", "Spin–orbit coupling is left out, which can move the gradients at and beside Pt. In our tests it moved some heavy elements' by next to nothing, and Bi's in Bi₂Se₃ by over half."], "caution": "Some of these results are doubtful; see the notes after them.", "values": {"sites": {"Sr": {"Vzz_1e21_V_per_m2": -1.24, "asymmetry": 0.82, "isotope": "87Sr", "quadrupole_coupling_size_MHz": 9.14, "highest_NQR_line_MHz": 1.44}, "Pt1": {"Vzz_1e21_V_per_m2": 16.4, "asymmetry": 0.0, "Vzz_axis": "along c"}, "Pt2": {"Vzz_1e21_V_per_m2": 16.4, "asymmetry": 0.0, "Vzz_axis": "along c"}, "Pt3": {"Vzz_1e21_V_per_m2": -12.6, "asymmetry": 0.78, "Vzz_axis": "along c (towards a neighbouring Ga)"}, "Zn": {"Vzz_1e21_V_per_m2": 2.66, "asymmetry": 0.0, "isotope": "67Zn", "quadrupole_coupling_size_MHz": 7.84, "highest_NQR_line_MHz": 2.35}, "Ga1": {"Vzz_1e21_V_per_m2": -0.88, "asymmetry": 0.0, "isotope": "69Ga", "quadrupole_coupling_size_MHz": 3.65, "highest_NQR_line_MHz": 1.82}, "Ga2": {"Vzz_1e21_V_per_m2": -3.82, "asymmetry": 0.0, "isotope": "69Ga", "quadrupole_coupling_size_MHz": 15.8, "highest_NQR_line_MHz": 7.89}}}, "structure": {"cell": {"a": 4.378, "c": 10.264}, "sites": [["Sr", "2g", 0, 0.5, 0.2488], ["Pt", "1a", 0, 0, 0], ["Pt", "1b", 0.5, 0.5, 0], ["Pt", "2g", 0, 0.5, 0.6304], ["Zn", "1c", 0.5, 0.5, 0.5], ["Ga", "1d", 0, 0, 0.5], ["Ga", "2g", 0, 0.5, 0.8758]], "relaxed_in": "r²SCAN", "starting_structure": "a calculated one from the Alexandria database"}, "ground_state": {"method": "r²SCAN", "program": "dft", "energy_above_hull_meV_per_atom": 0, "magnetic_order": "none"}, "notes_on_the_results": {"notes": ["By Löwdin's projections in the DFT code, Pt1's d orbitals hold 9.04 electrons, and dxy + dx²−y² − (dxz + dyz)/2 − dz² is −0.10, with z along the axis of Vzz; Pt2's d orbitals hold 9.05 electrons, and dxy + dx²−y² − (dxz + dyz)/2 − dz² is −0.09, with z along the axis of Vzz; Pt3's d orbitals hold 9.15 electrons, and dxy + dx²−y² − (dxz + dyz)/2 − dz² is +0.05, with z along the axis of Vzz. These counts move charge from anions to cations, so they compare only between sites with like neighbours, and to about 0.03 electron. A positive imbalance makes Vzz more positive, but uneven p orbitals, which aren't counted, often outweigh it.", "The gradient at Pt1, Pt2 and Pt3 is what is left of large parts that cancel.", "At Sr, Zn, Ga1 and Ga2, a coarser mesh of k-points may change the gradient by up to a quarter, or by 0.04 × 10²¹ V/m² where it is small.", "We haven't compared a gradient at Pt1, Pt2 and Pt3 with measurement, so the known error doesn't cover it.", "Where the asymmetry is near 1, Vzz's sign and axis say little."]}, "run_times": {"this_property": ["r²SCAN single point with electric field gradients (10 atoms, 2,028 k-points): 88 s on 4 vCPUs (Intel Xeon).", "r²SCAN single point with electric field gradients on a coarser k-mesh as a check (10 atoms, 968 k-points): 31 s on 4 vCPUs (Intel Xeon).", "r²SCAN single point (10 atoms, 432 k-points): 40 s on 4 vCPUs (AMD EPYC).", "Together these used 11 vCPU-minutes."]}}